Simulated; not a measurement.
{"film": "amorphous In–Ga–Zn oxide (In:Ga:Zn = 5:1:6)", "defect": "one H in an oxygen vacancy", "method": "Plane-wave PAW DFT in VASP 6.6.1, with the potentials In_d, Ga_d_GW, Zn, O and H, at 450 eV, in a periodic amorphous cell of about 72 metal atoms, made self-consistent at the one k-point (¼, ¼, ¼). Each run begins with a rough one in PBEsol, which in a charged cell gives a BRMIX warning, as it starts from neutral atoms. Every run is a single point at a structure that r²SCAN relaxed in our DFT code, in a cell that a learned potential had quenched. A defect's structure is a minimum from a search about one site. It needn't be the lowest there, nor its charge the stable one. The cell has one defect for about 100 O, and a uniform background cancels any charge. Its O are matched to the perfect film's by the least movement, which also names any vacant site, and a distance from the defect is from the nearest of that site and its H. r²SCAN and LAK are meta-GGAs, and HSE06 is a screened hybrid. A quadrupole coupling, as NMR sees it, is C_Q = eQV_zz/h, where V_zz is the largest principal value in size of the electric field gradient at the nucleus, with the atoms at rest and no spin. η is that tensor's asymmetry, from 0 to 1, and near 1 the sign of C_Q means little. Q is 2.85783 for ²H, −25.58 for ¹⁷O, 772 for ¹¹⁵In, 107 for ⁷¹Ga and 122 for ⁶⁷Zn, in mb (Pyykkö, Mol. Phys. 116, 1328, 2018), the last good to 8%. The cores are frozen, so their polarisation is left out. The atoms described are any H, any hydroxyl's O, the nearest metal to any H on metal and, where electrons are trapped, the nearby metal or pair of metals whose spheres gain most s electrons in r²SCAN. Beside an H, those must also match the metals that hold the electrons in our DFT code. If that leaves no O or no metal, the most changed one is added, which is that within 4 Å whose 1s level the defect moves most, up or down. In, Ga and Zn count as bonded to O within 2.65, 2.35 and 2.5 Å, and to H within 2.45, 2.2 and 2.25, and H to O within 1.3. Sites with no such form, which can be most of them, give no value. Two sites that lead to one form count once, and a quantity is over those that have it in all its methods.", "film's_making": "The film is modelled by 7 cubic, periodic and stoichiometric cells of 162 atoms, with no surface and no hydrogen of their own. A learned potential cooled each from a melt, at 10 K/ps from 1,900 to 700 K, at no pressure. 1 more of this film's cells was dropped for beginning to crystallise. r²SCAN relaxed the cells to zero pressure, though a cube keeps a shear stress of about 1 GPa, and aged them: it put a vacancy (neutral, and +2) or a proton at each O, or a hydride beside each metal atom, relaxed, undid that and relaxed again, and kept any form that was over 0.04 eV lower with no O–O or metal–metal bond. A wider search can still find lower ones. A sputtered or ALD film isn't made so, and its structure may differ.", "known_errors": "Against PySCF's r²SCAN with all electrons in 11 small molecules, the gradients at In, Ga and Zn were on average 10 to 12% too small with the usual potentials, and 2 to 4% with semicore ones, which free the next s and p shells. With either they were about 4% too small at O, and 3% too large at H. In four cells of amorphous InGaZnO₄, semicore potentials raised In's by 10%, Ga's by 9% and Zn's by 4%. No value here is corrected for that. In five defects' cells with the usual potentials, a cutoff of 600 eV or four k-points moved an element's in r²SCAN by under 1% on average. No larger cell was tried, and no second code has repeated a film.", "lab_check": "Against seven measured couplings of Zn, Ga and O in crystalline oxides and hydroxides, r²SCAN's median miss was 20%, which misses our bar of 15%, LAK's 20% and HSE06's 18%. r²SCAN's were 20 to 26% too small at three Ga, 43% at the one Zn, and up to 17% too large at three O. With semicore potentials, which we tried afterwards, its median miss was 18%. We found none at In or H, or in a film.", "summary_of": "Quadrupole couplings", "density_g/cm³": 6.14, "cells": 7, "the size of ²H's C_Q at an H on metal at charge +1, in MHz": {"values": 21, "how_many_of_those_are_of_a_form_that": {"leaves a lasting rearrangement of the film": 4, "lies over another that a wider search found at its site": 1}, "mean": {"r²SCAN": 0.055, "LAK": 0.057, "HSE06": 0.057}, "standard_deviation": {"r²SCAN": 0.013, "LAK": 0.014, "HSE06": 0.014}, "least": {"r²SCAN": 0.031, "LAK": 0.032, "HSE06": 0.033}, "most": {"r²SCAN": 0.08, "LAK": 0.083, "HSE06": 0.082}, "mean_by_the_atom's_neighbours,_or_for_a_hydroxyl's_H_by_its_O's": {"In2 (3 values)": {"r²SCAN": 0.054, "LAK": 0.057, "HSE06": 0.055}, "In2Zn (3 values)": {"r²SCAN": 0.044, "LAK": 0.046, "HSE06": 0.046}, "InZn (6 values)": {"r²SCAN": 0.047, "LAK": 0.049, "HSE06": 0.049}}}, "the size of ²H's C_Q at an H on metal at charge −1 (with two electrons trapped on metals), in MHz": {"values": 28, "how_many_of_those_are_of_a_form_that": {"is shallow in r²SCAN, and may ionise in a larger cell": 23, "is of a sort that in HSE06 is almost never as stable as charge +1, except in Ga-rich films with no In": 28, "leaves a lasting rearrangement of the film": 4, "lies over another that a wider search found at its site": 18, "relaxes to another structure in HSE06": 3}, "mean": {"r²SCAN": 0.06, "LAK": 0.062, "HSE06": 0.062}, "standard_deviation": {"r²SCAN": 0.017, "LAK": 0.017, "HSE06": 0.017}, "least": {"r²SCAN": 0.036, "LAK": 0.038, "HSE06": 0.037}, "most": {"r²SCAN": 0.095, "LAK": 0.098, "HSE06": 0.097}, "mean_by_the_atom's_neighbours,_or_for_a_hydroxyl's_H_by_its_O's": {"In2 (3 values)": {"r²SCAN": 0.053, "LAK": 0.055, "HSE06": 0.054}, "InGa (3 values)": {"r²SCAN": 0.07, "LAK": 0.073, "HSE06": 0.072}, "InZn (10 values)": {"r²SCAN": 0.06, "LAK": 0.062, "HSE06": 0.062}, "Zn2 (3 values)": {"r²SCAN": 0.073, "LAK": 0.075, "HSE06": 0.076}}}, "the size of ¹¹⁵In's C_Q at a metal with a share of the trapped electrons at charge −1 (with two electrons trapped on metals), in MHz": {"values": 29, "how_many_of_those_are_of_a_form_that": {"is shallow in r²SCAN, and may ionise in a larger cell": 21, "leaves a lasting rearrangement of the film": 7, "lies over another that a wider search found at its site": 20, "is of a sort that in HSE06 is almost never as stable as charge +1, except in Ga-rich films with no In": 29, "relaxes to another structure in HSE06": 4}, "mean": {"r²SCAN": 263, "LAK": 270, "HSE06": 279}, "standard_deviation": {"r²SCAN": 93, "LAK": 96, "HSE06": 100}, "least": {"r²SCAN": 88, "LAK": 96, "HSE06": 94}, "most": {"r²SCAN": 561, "LAK": 571, "HSE06": 594}, "mean_by_the_atom's_neighbours,_or_for_a_hydroxyl's_H_by_its_O's": {"3 O (10 values)": {"r²SCAN": 325, "LAK": 332, "HSE06": 344}, "3 O and 1 H (5 values)": {"r²SCAN": 267, "LAK": 272, "HSE06": 283}, "4 O (11 values)": {"r²SCAN": 235, "LAK": 243, "HSE06": 251}}}, "the size of ¹¹⁵In's C_Q at the nearest metal to an H on metal at charge +1, in MHz": {"values": 7, "how_many_of_those_are_of_a_form_that": {"lies over another that a wider search found at its site": 1, "leaves a lasting rearrangement of the film": 2}, "mean": {"r²SCAN": 280, "LAK": 277, "HSE06": 293}, "standard_deviation": {"r²SCAN": 102, "LAK": 101, "HSE06": 108}, "least": {"r²SCAN": 140, "LAK": 138, "HSE06": 144}, "most": {"r²SCAN": 430, "LAK": 426, "HSE06": 454}}, "the size of ¹¹⁵In's C_Q at the nearest metal to an H on metal at charge −1 (with two electrons trapped on metals), in MHz": {"values": 8, "how_many_of_those_are_of_a_form_that": {"is shallow in r²SCAN, and may ionise in a larger cell": 8, "leaves a lasting rearrangement of the film": 1, "lies over another that a wider search found at its site": 6, "is of a sort that in HSE06 is almost never as stable as charge +1, except in Ga-rich films with no In": 8}, "mean": {"r²SCAN": 250, "LAK": 248, "HSE06": 261}, "standard_deviation": {"r²SCAN": 82, "LAK": 81, "HSE06": 86}, "least": {"r²SCAN": 126, "LAK": 126, "HSE06": 130}, "most": {"r²SCAN": 347, "LAK": 343, "HSE06": 361}}, "the size of ¹⁷O's C_Q at the most changed O within 4 Å at charge +1, in MHz": {"values": 21, "how_many_of_those_are_of_a_form_that": {"leaves a lasting rearrangement of the film": 4, "lies over another that a wider search found at its site": 1}, "mean": {"r²SCAN": 3.35, "LAK": 3.13, "HSE06": 3.51}, "standard_deviation": {"r²SCAN": 1.35, "LAK": 1.24, "HSE06": 1.42}, "least": {"r²SCAN": 1.57, "LAK": 1.51, "HSE06": 1.54}, "most": {"r²SCAN": 6.44, "LAK": 5.98, "HSE06": 6.71}, "mean_by_the_atom's_neighbours,_or_for_a_hydroxyl's_H_by_its_O's": {"In2Ga (3 values)": {"r²SCAN": 4.47, "LAK": 4.11, "HSE06": 4.73}, "In2Zn (3 values)": {"r²SCAN": 4.98, "LAK": 4.6, "HSE06": 5.24}, "InZn3 (7 values)": {"r²SCAN": 2.63, "LAK": 2.5, "HSE06": 2.73}}}, "the size of ¹⁷O's C_Q at the most changed O within 4 Å at charge −1 (with two electrons trapped on metals), in MHz": {"values": 28, "how_many_of_those_are_of_a_form_that": {"is shallow in r²SCAN, and may ionise in a larger cell": 23, "is of a sort that in HSE06 is almost never as stable as charge +1, except in Ga-rich films with no In": 28, "leaves a lasting rearrangement of the film": 4, "lies over another that a wider search found at its site": 18, "relaxes to another structure in HSE06": 3}, "mean": {"r²SCAN": 3.17, "LAK": 3.01, "HSE06": 3.3}, "standard_deviation": {"r²SCAN": 1.25, "LAK": 1.18, "HSE06": 1.32}, "least": {"r²SCAN": 1.55, "LAK": 1.48, "HSE06": 1.63}, "most": {"r²SCAN": 5.49, "LAK": 5.25, "HSE06": 5.69}}, "the size of ⁶⁷Zn's C_Q at a metal with a share of the trapped electrons at charge −1 (with two electrons trapped on metals), in MHz": {"values": 11, "how_many_of_those_are_of_a_form_that": {"is shallow in r²SCAN, and may ionise in a larger cell": 10, "is of a sort that in HSE06 is almost never as stable as charge +1, except in Ga-rich films with no In": 11, "lies over another that a wider search found at its site": 7}, "mean": {"r²SCAN": 18.0, "LAK": 18.6, "HSE06": 18.7}, "standard_deviation": {"r²SCAN": 8.7, "LAK": 9.0, "HSE06": 9.1}, "least": {"r²SCAN": 7.9, "LAK": 7.7, "HSE06": 7.8}, "most": {"r²SCAN": 33.5, "LAK": 34.3, "HSE06": 34.6}}, "the size of ⁶⁷Zn's C_Q at the nearest metal to an H on metal at charge +1, in MHz": {"values": 8, "how_many_of_those_are_of_a_form_that": {"leaves a lasting rearrangement of the film": 2}, "mean": {"r²SCAN": 16.8, "LAK": 17.0, "HSE06": 17.3}, "standard_deviation": {"r²SCAN": 5.0, "LAK": 4.9, "HSE06": 5.1}, "least": {"r²SCAN": 10.3, "LAK": 10.4, "HSE06": 10.7}, "most": {"r²SCAN": 25.6, "LAK": 25.8, "HSE06": 26.2}}, "the size of ⁶⁷Zn's C_Q at the nearest metal to an H on metal at charge −1 (with two electrons trapped on metals), in MHz": {"values": 13, "how_many_of_those_are_of_a_form_that": {"is shallow in r²SCAN, and may ionise in a larger cell": 9, "is of a sort that in HSE06 is almost never as stable as charge +1, except in Ga-rich films with no In": 13, "leaves a lasting rearrangement of the film": 2, "lies over another that a wider search found at its site": 8, "relaxes to another structure in HSE06": 2}, "mean": {"r²SCAN": 18.6, "LAK": 18.8, "HSE06": 19.2}, "standard_deviation": {"r²SCAN": 5.9, "LAK": 6.0, "HSE06": 6.2}, "least": {"r²SCAN": 7.0, "LAK": 7.0, "HSE06": 6.9}, "most": {"r²SCAN": 28.7, "LAK": 29.3, "HSE06": 29.5}}, "the size of ⁷¹Ga's C_Q at a metal with a share of the trapped electrons at charge −1 (with two electrons trapped on metals), in MHz": {"values": 5, "how_many_of_those_are_of_a_form_that": {"is shallow in r²SCAN, and may ionise in a larger cell": 5, "is of a sort that in HSE06 is almost never as stable as charge +1, except in Ga-rich films with no In": 5, "lies over another that a wider search found at its site": 3}, "mean": {"r²SCAN": 26.6, "LAK": 27.9, "HSE06": 28.0}, "standard_deviation": {"r²SCAN": 13.9, "LAK": 13.9, "HSE06": 14.3}, "least": {"r²SCAN": 10.8, "LAK": 12.3, "HSE06": 11.7}, "most": {"r²SCAN": 49.0, "LAK": 50.4, "HSE06": 51.0}}, "the size of ⁷¹Ga's C_Q at the nearest metal to an H on metal at charge +1, in MHz": {"values": 6, "mean": {"r²SCAN": 16.3, "LAK": 16.3, "HSE06": 17.0}, "standard_deviation": {"r²SCAN": 2.6, "LAK": 2.6, "HSE06": 2.6}, "least": {"r²SCAN": 13.5, "LAK": 13.4, "HSE06": 13.9}, "most": {"r²SCAN": 20.4, "LAK": 20.2, "HSE06": 20.8}}, "the size of ⁷¹Ga's C_Q at the nearest metal to an H on metal at charge −1 (with two electrons trapped on metals), in MHz": {"values": 4, "how_many_of_those_are_of_a_form_that": {"is shallow in r²SCAN, and may ionise in a larger cell": 3, "leaves a lasting rearrangement of the film": 1, "lies over another that a wider search found at its site": 3, "is of a sort that in HSE06 is almost never as stable as charge +1, except in Ga-rich films with no In": 4, "relaxes to another structure in HSE06": 1}, "mean": {"r²SCAN": 19.2, "LAK": 19.0, "HSE06": 19.9}, "standard_deviation": {"r²SCAN": 4.5, "LAK": 4.6, "HSE06": 5.1}, "least": {"r²SCAN": 15.6, "LAK": 15.3, "HSE06": 15.6}, "most": {"r²SCAN": 25.8, "LAK": 25.7, "HSE06": 27.4}}}